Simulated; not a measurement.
{"formula": "SrBi2Nb2O9", "space_group": "Cmc2_1", "property": "the optical frequencies, with the atoms that move in each", "method": {"name": "lattice dynamics at Γ, starting from the crystal as relaxed in revPBE", "program": "our DFT code", "run_in": "revPBE", "as_run": ["Our DFT code calculated the vibrations at Γ by perturbation theory in revPBE, for the relaxed crystal."], "in_general": "The harmonic frequencies at the zone centre of the primitive cell are calculated in the ground state's own method and magnetic order, for a metal or an insulator. They leave out the longitudinal shift, anharmonicity and the rest of the zone, so they can't show that a crystal is stable. Against 15 or more crystals' measurements, r²SCAN's and HSE06's highest frequency was typically 2 or 3% off, more if soft. Our DFT code gives the force constants, or VASP the forces on displaced atoms, from which our own scripts take them. The scripts impose the crystal's symmetry and the acoustic sum rule, and find the modes."}, "notes": ["Our DFT code calculated the vibrations at Γ by perturbation theory in revPBE, for the relaxed crystal."], "values": {"lowest_optical_vibration_at_Γ_in_cm⁻¹": 36, "highest_vibration_at_Γ_without_the_longitudinal_shift_in_cm⁻¹": 831}, "structure": {"cell": {"a": 25.594, "b": 5.69, "c": 5.764}, "sites": [["Sr", "4a", 0, 0.2507, 0], ["Bi", "8b", 0.2003, 0.2152, 0.1062], ["Nb", "8b", 0.0812, 0.2513, 0.4987], ["O", "4a", 0, 0.3005, 0.4492], ["O", "8b", 0.0655, 0.0213, 0.7266], ["O", "8b", 0.0835, 0.4822, 0.1937], ["O", "8b", 0.1529, 0.1801, 0.454], ["O", "8b", 0.2501, 0.4749, 0.2989]], "relaxed_in": "revPBE", "starting_structure": "a calculated one from the Materials Project"}, "notes_on_the_results": {"notes": ["Optical vibrations at Γ in cm⁻¹, each with the element that has the largest share of its kinetic energy: 36 (45% Bi), 44 (69% Bi), 47 (45% Bi), 48 (89% Bi), 69 (90% Bi), 71 (60% Bi), 79 (96% Bi), 81 (95% Bi), 92 (60% O), 94 (70% Bi), 101 (37% Nb), 103 (65% O), 107 (58% Bi), 123 (51% Bi), 124 (77% Sr), 125 (87% Sr), 127 (39% O), 128 (68% Sr), 136 (84% Bi), 141 (86% O), 141 (92% O), 144 (69% Sr), 146 (53% O), 147 (63% Nb), 156 (44% Sr), 161 (46% O), 164 (48% Nb), 189 (53% O), 197 (85% O), 206 (71% O), 212 (82% O), 214 (52% O), 222 (66% O), 223 (66% O), 226 (98% O), 241 (59% Nb), 241 (55% O), 251 (83% O), 255 (87% O), 259 (77% O), 265 (88% O), 271 (54% O), 275 (61% O), 277 (78% O), 279 (87% O), 284 (83% O), 291 (84% O), 291 (94% O), 304 (96% O), 307 (88% O), 321 (79% O), 328 (97% O), 336 (98% O), 344 (57% O), 353 (97% O), 383 (87% O), 392 (99% O), 393 (100% O), 394 (98% O), 403 (95% O), 407 (96% O), 414 (84% O), 416 (100% O), 419 (86% O), 430 (97% O), 459 (98% O), 480 (96% O), 514 (97% O), 526 (94% O), 534 (98% O), 566 (96% O), 584 (83% O), 590 (95% O), 591 (92% O), 597 (88% O), 631 (80% O), 641 (80% O), 700 (98% O), 744 (87% O), 830 (97% O), 831 (98% O). In a polar crystal these are the transverse frequencies.", "Each element's frequency in cm⁻¹, if one of its atoms moved in every primitive cell, all in step, with the other atoms held, as a root mean square over sites and directions: Sr 138, Bi 115, Nb 283 and O 409. The root mean square of all the frequencies at Γ, with the three acoustic ones as zero, is 350 cm⁻¹."]}, "run_times": {"this_calculation": ["Our DFT code, revPBE DFPT Γ-point phonons with their ground state (28 atoms, 48 k-points): 2.3 min on 16 vCPUs (AMD EPYC)."]}}